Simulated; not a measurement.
{"formula": "Fe2NbV3(PO4)6", "space_group": "P1", "property": "relaxed structure and formation energy", "method": {"name": "r²SCAN+U (U = 2.5 eV on Fe and 1 eV on V)", "program": "dft", "known_error": "On oxides and halides with a U in our tests, it missed measured formation enthalpies by 0.03 eV per atom and volumes by 1% on average. Its competing phases and elements may have used any of our builds. Put on one zero, their energies agreed within 0.13 meV per atom in nine of ten, but about one magnetic run in fifty ended in another state."}, "notes": ["A learned potential took the relaxation's first steps, and DFT finished it. No distortion of lower symmetry was looked for, except any that an order of spins or orbitals brings, so the crystal may be unstable against one.", "The hull is built from a list of measured and predicted phases of these elements, in the same method. Most of those were relaxed by a learned potential and then loosely by DFT, which in a few left the potential's cell as it was.", "The energies of the metals with a U, and of O₂, F₂ and Cl₂, each have a shift that is fitted to measured formation enthalpies.", "A label such as Fe1 counts that element's sites, in the structure's order.", "In our tests on oxides, the gap in r²SCAN with a U missed measured ones by 0.5 eV on average, and was about as often too wide as too narrow.", "r²SCAN+U can choose the wrong magnetic order, or give one to a crystal that really has none.", "With a U, an order of the d orbitals can distort a crystal far more than it really does."], "caution": "Some of these results are doubtful; see the notes after them.", "values": {"formation_energy_eV_per_atom": -2.489, "energy_above_hull_meV_per_atom": 24, "band_gap_eV": 1.49, "gap_is_direct": true, "least_direct_gap_eV": 1.49, "density_g_per_cm3": 3.45, "volume_Å3_per_atom": 12.39, "magnetic_order": "ferrimagnetic", "kind_of_order_is_decided_in_this_method": false, "net_moment_μB_per_formula_unit": 2.0, "dimensions_of_bonding": 3, "is_polar": true, "nearest_neighbours_Å": {"P–O": 1.49, "Nb–O": 1.91, "V–O": 1.92, "Fe–O": 2.09}, "neighbours": {"Fe1 and Fe2": "6 O at 2.09 to 2.34 Å", "Nb": "6 O at 1.91 to 2.06 Å [NbO₆ octahedron, angles 79 to 97°]", "V1, V2 and V3": "6 O at 1.92 to 2.11 Å [VO₆ octahedron, angles 79 to 99°]", "P1, P2, P3, P4, P5 and P6": "4 O at 1.49 to 1.59 Å", "O1, O5, O9, O13, O16, O17, O20, O21 and O24": "1 P at 1.49 to 1.51 Å and 1 V at 1.92 to 1.98 Å (P–O–V 150 to 157°)", "O2, O3, O7, O10, O14, O18, O19, O22 and O23": "1 P at 1.53 to 1.55 Å, 1 V at 2.00 to 2.11 Å and 1 Fe at 2.09 to 2.23 Å", "O4, O8 and O12": "1 P at 1.57 Å and 1 Nb at 1.91 to 1.92 Å (P–O–Nb 157 to 158°)", "O6, O11 and O15": "1 P at 1.59 Å, 1 Nb at 2.01 to 2.06 Å and 1 Fe at 2.19 to 2.34 Å"}, "shortest_distances_of_other_pairs_Å": {"Fe–V": 2.91, "Fe–Nb": 3.06}, "lowest_mixture_of_other_formulas": [{"formula": "VPO4", "space_group": "Cmcm", "share_of_atoms": 0.5, "formation_energy_eV_per_atom": -2.574, "structure_is_from": "the Materials Project"}, {"formula": "Fe2P2O7", "space_group": "P2_1/c", "share_of_atoms": 0.306, "formation_energy_eV_per_atom": -2.231, "structure_is_from": "the Materials Project"}, {"formula": "NbO(PO4)", "space_group": "P2_1/c", "share_of_atoms": 0.194, "formation_energy_eV_per_atom": -2.8, "structure_is_from": "the Materials Project"}], "energy_above_that_mixture_meV_per_atom": 24}, "structure": {"cell": {"a": 8.447, "b": 8.586, "c": 8.601, "alpha": 60.08, "beta": 60.72, "gamma": 60.69}, "sites": [["Fe", "1a", 0, 0, 0], ["Fe", "1a", 0.4983, 0.5027, 0.5057], ["Nb", "1a", 0.3556, 0.3556, 0.3559], ["V", "1a", 0.1398, 0.1383, 0.1421], ["V", "1a", 0.6429, 0.6419, 0.6413], ["V", "1a", 0.8555, 0.8595, 0.8584], ["P", "1a", 0.0395, 0.7512, 0.461], ["P", "1a", 0.2445, 0.5429, 0.9509], ["P", "1a", 0.4546, 0.035, 0.7543], ["P", "1a", 0.5444, 0.9532, 0.2474], ["P", "1a", 0.7533, 0.459, 0.037], ["P", "1a", 0.9463, 0.2458, 0.5417], ["O", "1a", 0.0086, 0.8038, 0.6182], ["O", "1a", 0.0551, 0.9103, 0.2654], ["O", "1a", 0.0869, 0.736, 0.9463], ["O", "1a", 0.1105, 0.3178, 0.4909], ["O", "1a", 0.1835, 0.3842, 0.9949], ["O", "1a", 0.2433, 0.589, 0.4359], ["O", "1a", 0.2562, 0.0525, 0.9105], ["O", "1a", 0.3149, 0.491, 0.115], ["O", "1a", 0.3877, 0.9981, 0.1803], ["O", "1a", 0.4072, 0.5624, 0.7601], ["O", "1a", 0.4331, 0.2359, 0.5904], ["O", "1a", 0.4912, 0.1156, 0.3171], ["O", "1a", 0.4988, 0.8866, 0.6819], ["O", "1a", 0.5572, 0.7625, 0.4111], ["O", "1a", 0.5897, 0.4332, 0.2373], ["O", "1a", 0.6104, 0.0062, 0.8149], ["O", "1a", 0.6812, 0.4989, 0.887], ["O", "1a", 0.7402, 0.9496, 0.0918], ["O", "1a", 0.7523, 0.4068, 0.5594], ["O", "1a", 0.8078, 0.6166, 0.0086], ["O", "1a", 0.8906, 0.6757, 0.4991], ["O", "1a", 0.9104, 0.2627, 0.0573], ["O", "1a", 0.9443, 0.0877, 0.7354], ["O", "1a", 0.9919, 0.1842, 0.3858]], "relaxed_in": "r²SCAN+U (U = 2.5 eV on Fe and 1 eV on V)", "before_relaxation": {"source": "a calculated one from the Materials Project", "space_group": "R3", "cell": {"a": 8.731, "c": 21.095}, "sites": [["Fe", "3a", 0, 0, 0], ["Fe", "3a", 0, 0, 0.4958], ["Nb", "3a", 0, 0, 0.6435], ["V", "3a", 0, 0, 0.1427], ["V", "3a", 0, 0, 0.3565], ["V", "3a", 0, 0, 0.859], ["P", "9b", 0.0003, 0.2966, 0.7528], ["P", "9b", 0.0454, 0.6712, 0.9171], ["O", "9b", 0.0015, 0.1964, 0.811], ["O", "9b", 0.001, 0.8041, 0.19], ["O", "9b", 0.0024, 0.8055, 0.311], ["O", "9b", 0.0174, 0.8331, 0.9237], ["O", "9b", 0.0179, 0.1842, 0.423], ["O", "9b", 0.1458, 0.4747, 0.3588], ["O", "9b", 0.1651, 0.683, 0.2456], ["O", "9b", 0.1667, 0.48, 0.7427]]}}, "notes_on_the_results": {"notes": ["The crystal's relaxation began in space group R3 with 36 atoms in the primitive cell, and didn't keep that symmetry.", "Through its 6 O, Fe1 shares faces with 2 V, and corners with 6 P. Through its 6 O, Fe2 shares faces with 1 Nb and 1 V, and corners with 6 P. Through its 6 O, Nb shares a face with 1 Fe, and corners with 6 P. Through its 6 O, each V shares a face with 1 Fe, and corners with 6 P. Through its 4 O, each P shares corners with 2 Fe, 1 Nb and 3 V.", "The formation energy is relative to Fe's fitted energy, bcc Nb, V's fitted energy, black P (measured enthalpies usually start from red P or else from white P, which lies higher) and O₂'s fitted energy.", "No other structure of this formula was found to lie lower.", "The magnetic order is undecided, since the lowest states are too close to rank with confidence.", "Occupations of the d shells' natural orbitals, out of 1 for each spin, with U = 2.5 eV on Fe and 1 eV on V: Fe1, majority 1.00 × 2, 0.99 × 3 and minority 0.99, 0.10, 0.06, 0.03, 0.02; Fe2, majority 1.00 × 2, 0.99 × 3 and minority 0.98, 0.10, 0.06, 0.02 × 2; V3, majority 0.99 × 2, 0.23, 0.20, 0.14 and minority 0.20, 0.18, 0.10, 0.07, 0.06; V2, majority 0.99 × 2, 0.23, 0.20, 0.14 and minority 0.20, 0.18, 0.10, 0.07, 0.06. Other sites are left out.", "The electrons with a U may settle in several states, and this is the lowest that a search found in this cell. The orbitals with a U have less symmetry than the starting structure, and the atoms were free to follow.", "The band gap is direct, at a point near k = (0.33, −0.2, 0.4). Both edges of the gap belong to the majority spin. The valence bands are as high at the zone-boundary point k = (0.5, 0, 0.5), to within 0.01 eV. Here k is in the reciprocal axes of the conventional cell."]}, "run_times": {"relaxation_and_ground_state": ["The learned potential PET-OMat, first guess at the structure, which DFT may not use (36 atoms): 17 s on 4 vCPUs (AMD EPYC).", "r²SCAN+U single point, 2 runs (36 atoms, 3×3×3 k-mesh, spin-polarised): 37 s to 8.2 min each on 16 vCPUs (AMD EPYC).", "r²SCAN+U search for the lowest filling of the orbitals, 3 runs (36 atoms, spin-polarised, light settings): from 6.3 min (8 k-points) to 44 min (9 k-points) on 4 vCPUs (AMD EPYC), summing to 64 min.", "r²SCAN+U single point, 58 runs: from 21 s (36 atoms, 3×3×3 k-mesh, light settings) to 7.2 min (72 atoms, 72 k-points, spin-polarised) on 16 vCPUs (AMD EPYC), summing to 62 min.", "r²SCAN+U relaxation, 8 runs (spin-polarised): from 1.8 min (36 atoms, 3×3×3 k-mesh, 7 steps) to 20 min (72 atoms, 72 k-points, 7 steps) on 16 vCPUs (AMD EPYC), summing to 63 min.", "r²SCAN+U single point with band energies, 2 runs (36 atoms, 144 k-points, spin-polarised): 3.2 min (bands at 53 k-points) and 3.4 min (bands at 123 k-points) on 16 vCPUs (AMD EPYC).", "Together these used 42 vCPU-hours."]}}